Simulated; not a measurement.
{"formula": "Sr3TeO4Br2", "space_group": "Amm2", "property": "relaxed structure and formation energy", "method": {"name": "r²SCAN", "program": "dft", "known_error": "On oxides and halides in our tests, it missed measured formation enthalpies by 0.07 eV per atom and volumes by 1% on average. Its competing phases and elements may have used any of our builds. Put on one zero, their energies agreed within 0.13 meV per atom in nine of ten, but about one magnetic run in fifty ended in another state."}, "notes": ["A learned potential took the relaxation's first steps, and DFT finished it. No distortion of lower symmetry was looked for, except any that an order of spins or orbitals brings, so the crystal may be unstable against one.", "The values with spin–orbit coupling rest on a further run, with no atom moved. All the others leave it out.", "The hull is built from a list of measured and predicted phases of these elements, in the same method. Most of those were relaxed by a learned potential and then loosely by DFT, which in a few left the potential's cell as it was.", "A label such as Sr1 counts that element's sites, in the structure's order.", "Our list of phases has no other structure of this formula, so none was compared.", "The gap in r²SCAN is typically 20 to 30% too narrow, by our tests."], "values": {"formation_energy_eV_per_atom": -2.452, "energy_above_hull_meV_per_atom": 0, "cohesive_energy_eV_per_atom": 4.62, "band_gap_eV": 3.93, "gap_is_direct": false, "least_direct_gap_eV": 4.06, "density_g_per_cm3": 4.75, "volume_Å3_per_atom": 21.45, "magnetic_order": "none", "formation_energy_with_spin_orbit_eV_per_atom": -2.445, "band_gap_with_spin_orbit_eV": 3.91, "least_direct_gap_with_spin_orbit_eV": 4.05, "dimensions_of_bonding": 3, "is_polar": true, "nearest_neighbours_Å": {"Te–O": 1.99, "Sr–O": 2.42, "Sr–Br": 3.31}, "neighbours": {"Sr1": "4 O at 2.42 Å and 4 Br (2 at 3.35 and 2 at 3.43 Å) [SrO₄Br₄ square antiprism]", "Sr2 and Sr3": "4 O at 2.46 to 2.47 Å and 4 Br at 3.31 to 3.70 Å [SrO₄Br₄ square antiprism; more Br from 4.25 Å]", "Te": "4 O at 1.99 Å", "Br1 and Br2": "6 Sr at 3.31 to 3.70 Å", "O": "1 Te at 1.99 Å and 3 Sr (1 at 2.42, 1 at 2.46 and 1 at 2.47 Å)"}, "shortest_distances_of_other_pairs_Å": {"Sr–Te": 3.52, "Sr–Sr": 3.79}, "lowest_mixture_of_other_formulas": [{"formula": "Sr3TeO6", "space_group": "P-1", "share_of_atoms": 0.375, "formation_energy_eV_per_atom": -2.558, "structure_is_from": "the Materials Project"}, {"formula": "Sr6(Te2O6)(TeO3)2Br4", "space_group": "C2/m", "share_of_atoms": 0.325, "formation_energy_eV_per_atom": -2.241, "structure_is_by_analogy": true}, {"formula": "Sr4OBr6", "space_group": "P6_3mc", "share_of_atoms": 0.275, "formation_energy_eV_per_atom": -2.58, "structure_is_from": "the Materials Project"}, {"formula": "SrTe", "space_group": "Fm-3m", "share_of_atoms": 0.025, "formation_energy_eV_per_atom": -2.041, "structure_is_from": "the Materials Project"}], "energy_above_that_mixture_meV_per_atom": -3}, "structure": {"cell": {"a": 5.696, "b": 5.703, "c": 13.208}, "sites": [["Sr", "2a", 0, 0, 0], ["Sr", "2a", 0, 0, 0.3115], ["Sr", "2b", 0.5, 0, 0.5053], ["Te", "2b", 0.5, 0, 0.8435], ["Br", "2a", 0, 0, 0.6332], ["Br", "2b", 0.5, 0, 0.1448], ["O", "8f", 0.2714, 0.2292, 0.8991]], "relaxed_in": "r²SCAN", "before_relaxation": {"source": "a calculated one, made by putting other elements into a structure from the Materials Project or the Crystallography Open Database and relaxing it with the learned potential PET-OMat", "space_group": "Amm2", "cell": {"a": 5.742, "b": 5.761, "c": 13.554}, "sites": [["Sr", "2a", 0, 0, 0], ["Sr", "2a", 0, 0, 0.3139], ["Sr", "2b", 0.5, 0, 0.5041], ["Te", "2b", 0.5, 0, 0.8459], ["Br", "2a", 0, 0, 0.6318], ["Br", "2b", 0.5, 0, 0.1435], ["O", "8f", 0.2701, 0.23, 0.9002]]}}, "notes_on_the_results": {"notes": ["Through its 4 Br and 4 O, Sr1 shares faces with 5 Sr, edges with 2 Sr and 2 Te, and corners with 8 Sr. Through its 4 Br and 4 O, Sr2 shares a face with 1 Sr, edges with 8 Sr, and corners with 8 Sr and 4 Te. Through its 4 Br and 4 O, Sr3 shares faces with 4 Sr, edges with 6 Sr and 2 Te, and corners with 4 Sr. Through its 4 O, Te shares edges with 4 Sr, and corners with 4 Sr.", "The formation energy is relative to fcc Sr (ferromagnetic in r²SCAN, unlike the real metal; the moments lower that metal by about 8 meV per Sr atom), trigonal Te, solid Br₂ and O₂ molecules.", "The relaxed crystal is itself among the listed phases, one built by analogy with a form of Pb₃TeBr₂O₄.", "No moments survive from a start with parallel spins.", "The band gap is indirect, from a point near k = (0.5, 0.43, 0) to Γ. The least direct gap lies at Γ. Here k is in the reciprocal axes of the conventional cell."]}, "run_times": {"relaxation_and_ground_state": ["The learned potential PET-MAD, first guess at the structure, which DFT may not use (10 atoms): 22 s on 4 vCPUs (Intel Xeon).", "r²SCAN single point, 3 runs (10 atoms): from 12 s (36 k-points) to 22 s (48 k-points, spin-polarised) on 4 vCPUs (Intel Xeon), summing to 50 s.", "r²SCAN relaxation (10 atoms, 48 k-points, 4 steps): 19 s on 4 vCPUs (Intel Xeon).", "r²SCAN single point with band energies, 3 runs (10 atoms, 48 k-points): from 15 s (bands at 11 k-points) to 17 s (bands at 59 k-points) on 4 vCPUs (Intel Xeon), summing to 48 s.", "r²SCAN+SOC single point with band energies (10 atoms, 36 k-points, bands at 11 k-points): 9 s on 16 vCPUs (AMD EPYC).", "Together these used 12 vCPU-minutes."]}}